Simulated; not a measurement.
{"formula": "Bi2In4S9", "space_group": "P-3c1", "property": "point defect", "of": {"defect": "In vacancy", "site": ["In", "4d", "1/3", "2/3", 0.3154]}, "method": {"name": "r²SCAN supercell at one k-point, searched from several starting structures in PBEsol, corrected for its size, and set against HSE06's band edges", "program": "VASP 6.6.1, with our DFT code for the band edges and the permittivity, and pydefect 0.10.1 for the correction"}, "notes": ["At a charge of −1 or above, the vacancy's holes can bond the anions around it in many ways. So further starting structures brought those anions together, or moved one towards the empty site. The most promising new structures, if any, were also relaxed in r²SCAN, and count where it finds them clearly lower. A still lower one isn't ruled out.", "Only the nearest neighbours are listed, so longer bonds may be left out.", "The remaining notes are on the crystal's structure and ground state.", "Without spin–orbit coupling, the gap in r²SCAN of a compound of Pb, Bi or Po can be far wider than the real one, as it is in PbTe and Bi₂Te₃.", "With spin–orbit coupling a gap in r²SCAN is usually too narrow, so it needn't be nearer the real one than the gap without."], "caution": "Some of these results are doubtful; see the notes after them.", "values": {"host_band_gap_eV": 1.95, "stable_charges": null, "transition_levels": [{"charges": "-2/-3", "above_valence_band_eV": null, "below_conduction_band_eV": null}], "formation_energy_with_fermi_level_at_valence_band_top_eV": {"+3": -0.11, "+1": 0.73, "-1": 2.13, "-2": null, "-3": 3.83}, "formation_energy_with_fermi_level_in_mid_gap_eV": 0.91, "growth_for_these_energies": {"favours_the_defect": "most", "chemical_potentials_from_elements_at_0_K_eV": {"In": -1.92}, "in_equilibrium_with": ["the phases into which the crystal would decompose, in its place", "elemental S", "solid In₂S₃ from the Materials Project"]}, "opposite_growth": {"chemical_potentials_from_elements_at_0_K_eV": {"In": -0.82}, "in_equilibrium_with": ["the phases into which the crystal would decompose, in its place", "elemental Bi", "solid In₂S₃ from the Materials Project", "solid BiInS₃ (structure by analogy)"], "adds_to_formation_energy_eV": 1.1}}, "structure": {"cell": {"a": 6.765, "c": 18.208}, "sites": [["Bi", "4c", 0, 0, 0.146], ["In", "4d", "1/3", "2/3", 0.0199], ["In", "4d", "1/3", "2/3", 0.3154], ["S", "6f", 0.32, 0, 0.25], ["S", "12g", 0.0343, 0.3829, 0.919]], "relaxed_in": "r²SCAN", "starting_structure": "a calculated one from the Alexandria database"}, "ground_state": {"method": "r²SCAN", "program": "our DFT code", "energy_above_hull_meV_per_atom": 54, "magnetic_order": "none"}, "notes_on_the_results": {"notes": ["Charges from +3 to −3 were calculated, in a supercell of 90 atoms whose images lie 11.7 Å apart. There, at one mean-value k-point, away from Γ, VASP relaxed 45 defect structures with PBEsol, and then, with r²SCAN, the best at each charge that the defect held. A relaxation stops, often at its first step in the second functional, once it is predicted to gain under 4 meV more in the first or 8 meV in the second, and that gain is counted. One that runs out of steps may have up to 50 meV left. The size correction (after Kumagai and Oba) uses a static permittivity of 25 to 29 by axis. Of two sites it is on the one that is lowest at a charge of −3, by 0.39 eV in PBEsol. Its other charges were started only there, and on another site its levels may differ.", "Aligned by the mean electrostatic potential, HSE06's valence-band top lies 0.26 eV below r²SCAN's, and its conduction-band bottom 0.10 eV above r²SCAN's, whose gap is 1.59 eV with the supercell's settings. These values leave out spin–orbit coupling, which narrows the ground state's gap by 0.22 eV. Unless it is said below, a deep level stays put while those edges move, so its depth changes by that edge's shift.", "The level (−2/−3) isn't settled: at a charge of −2, the search for a trapped hole found only one that has at most a quarter of its orbital on any one atom, and whose depth this method can't give. Whatever that state's energy, the charges −1 and −3 cross 0.85 eV above the valence-band top and 1.10 eV below the conduction-band bottom.", "At a charge of −3, its 6 nearest S (at first 2.59 to 2.73 Å away) move about 0.05 Å outwards. At a charge of −1, one S atom nearby moves 1.0 Å, and then has 1 S at 2.05 Å, while one other S atom moves 0.9 Å. At a charge of +1, one S atom nearby moves 2.5 Å, into the empty site, and then has 2 S at 2.03 to 2.12 Å. At a charge of +3, one S atom nearby moves 2.2 Å, into the empty site, and then has 2 S at 2.02 to 2.07 Å, while one other S atom moves 1.5 Å towards the site, and 4 atoms have between them formed 3 S–S bonds of 2.02 to 2.07 Å.", "These energies put the crystal 54 meV per atom above its competing phases of other formulas, so it is taken as level with them, which narrows the chemical potentials' range or fixes them.", "These further numbers aren't settled. A state at a charge of −2 isn't counted, since a carrier might trap itself more deeply. If it is counted, then by r²SCAN's own states, at +3, +2, +1, 0, −1, −2 and −3, the metastable (−2/−3) lies 0.20 eV above the valence-band top. A carrier in a wide orbital is counted from its band edge there, and moves with it from r²SCAN to HSE06. The energy of a hole in a wide orbital depends on the cell. At its one k-point, the perfect crystal's highest filled level lies 0.13 eV below the valence-band top. At a charge of −2 the search for a trapped hole found one that is bound by 0.38 eV, but only 12% of it lies on its leading atom. The distortion that traps the hole costs 0.20 eV, so that its light would peak at 1.38 eV.", "Whether a charge more positive than −2 is stable isn't known, since that turns on an energy that this method can't give.", "These numbers aren't settled, and are only for information. The charges that came out stable are +3, +1, −1 and −3. With the Fermi level at the valence-band top, the formation energy came out at 0.84 eV at a charge of +2, 2.06 eV at 0 and 3.61 eV or less at −2. A bound isn't a run's energy, but that of the next charge with a weakly bound carrier added. Counted from the valence-band top, the runs put the level (+3/+1) at 0.42 eV, the level (+1/−1) at 0.70 eV and the level (−1/−3) at 0.85 eV.", "With the Fermi level less than 0.67 eV below the conduction-band bottom its energy is below zero, so it would form until it had pushed the Fermi level back. No growth is in equilibrium with so unstable a crystal. Its own atoms' chemical potentials are on average 0.05 eV higher than those that are used, and one element's may be many times that, which would shift the formation energies, but not the levels.", "The remaining notes are on the crystal's structure and ground state.", "Another structure of this formula, a measured one (COD 2107395) in space group P2_1/m, lies 48 meV per atom below the crystal.", "The ground state's band edges weren't searched for again with spin–orbit coupling, so its gap with that may be too wide."], "on_the_method": {"known_error": "This sort of defect wasn't checked systematically, but donors' levels deeper than 0.1 eV were 0.4 eV from measured ones on average, and anion vacancies' 0.6 eV; formation energies were 0.5 eV off for Schottky and Frenkel pairs, nearly all in halides, and a like calculation of neutral oxygen vacancies was 0.8 eV off."}}, "run_times": {"this_property": ["Our DFT code, r²SCAN single point (30 atoms, 36 k-points): 20 s on 4 vCPUs (AMD EPYC).", "Our DFT code, HSE06 single point with band energies (30 atoms, 36 k-points, bands at 2 k-points): 3.6 min on 32 vCPUs (AMD EPYC).", "Our DFT code, r²SCAN single point with band energies (30 atoms, 36 k-points, bands at 4 k-points): 18 s on 16 vCPUs (AMD EPYC).", "Our DFT code, r²SCAN DFPT Γ-point phonons, permittivity and Born charges with their ground state (30 atoms, 36 k-points, further k-points of its own for the field's response): 2.3 min on 16 vCPUs (AMD EPYC).", "pydefect, finite-size charge corrections, 56 runs: 2 to 5 s each on 4 vCPUs, summing to 2.5 min.", "Its runs, timed or not, include those on the perfect crystal, and any on an element, but not those behind its hull of competing phases."]}}